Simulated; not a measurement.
{"formula": "Cu2Pt3O8", "space_group": "C2/m", "property": "orbital make-up of the electronic states", "method": {"name": "r²SCAN+U (U = 3 eV on Cu), with Löwdin's projections of the states", "program": "our DFT code", "known_error": "In our tests on eleven compounds of Cr to Ni, VASP's U, which acts on other orbitals than our DFT code's, gave the d states 1 to 9 points more of the valence edge, in one made the lowest empty state another band's, and moved the d states' centre up by up to 0.4 eV and the anion's p down by up to 0.6 in the five where those were compared, while another choice of orbitals often changes a share by 10 to 60% of itself."}, "notes": ["Our DFT code projects the states on free atoms' orbitals, made orthogonal by Löwdin's method, and our own script averages over energy, so counts and shares are approximate.", "A shell's centre is the mean energy of the middle 80% of its filled states, over all its element's atoms, and its marks are the means around their 10% and 90% points. Its count includes its share of the bonds, so a formally empty shell has one too.", "What a shell has below the lowest energy that is counted, as in the 2s bands of N, O and F, is left out, so its count can be short.", "Energies are from the valence-band top, and states are counted down to −12 eV. A shell may have gaps between its marks, so its centre is a mean and needn't be a level. Weight in a distant band can pull a mark far out, and the centre too.", "The U lowers the filled states of the shell that it acts on and raises the empty ones, so these figures depend on its size.", "The shares of the highest filled and the lowest empty state are means over any states that are degenerate with them. Those within 0.3 eV can differ, since a flatter band nearby can outweigh that state.", "The rest of the states lies in shells that aren't named, such as most elements' outer s, or in no orbital, as between the atoms. Most metals' empty p shells aren't projected on, so their neighbours' counts and shares take in part of that weight.", "These states are calculated without spin–orbit coupling, which would split Pt 5d.", "The remaining notes are on the crystal's structure and ground state.", "In our tests on ten oxides and oxychlorides of divalent Cu, the gap in r²SCAN with a U missed measured ones by 0.4 eV on average, and was from 1.0 too narrow to 0.4 too wide.", "r²SCAN+U can choose the wrong magnetic order, or give one to a crystal that really has none.", "Where Cu is beyond divalent, the gap and the moments can be false: r²SCAN with a U gave both to LaCuO₃, whose films are paramagnetic metals (Wang et al., arXiv:2504.07369, 2025)."], "caution": "The crystal's structure or ground state is in some doubt; see the notes after the results.", "structure": {"cell": {"a": 9.49, "b": 5.966, "c": 5.328, "beta": 101.09}, "sites": [["Cu", "4i", 0.2921, 0, 0.9396], ["Pt", "2a", 0, 0, 0], ["Pt", "4h", 0, 0.2525, 0.5], ["O", "4i", 0.1067, 0, 0.3627], ["O", "4i", 0.3937, 0, 0.6272], ["O", "8j", 0.1239, 0.2289, 0.8563]], "relaxed_in": "r²SCAN+U (U = 3 eV on Cu)", "starting_structure": "a calculated one from the Alexandria database"}, "values": {"filled_shells": {"Cu 3d": {"electrons_per_atom": 9.2, "centre_eV": -4.51, "lower_mark_eV": -6.8, "upper_mark_eV": -2.7}, "Pt 5d": {"electrons_per_atom": 7.6, "centre_eV": -4.32, "lower_mark_eV": -7.8, "upper_mark_eV": -1.2}, "O 2p": {"electrons_per_atom": 4.9, "centre_eV": -4.64, "lower_mark_eV": -7.7, "upper_mark_eV": -1.3}}, "shares_within_0.3_eV_of_the_valence_band_top_percent": {"O 2p": 62, "Pt 5d": 33, "Cu 3d": 2, "the rest": 3}, "shares_within_0.3_eV_of_the_conduction_band_bottom_percent": {"Cu 3d": 62, "O 2p": 27, "Pt 5d": 7, "the rest": 4}, "shares_of_the_highest_filled_state_percent": {"O 2p": 64, "Pt 5d": 32, "Cu 3d": 2, "the rest": 2}, "shares_of_the_lowest_empty_state_percent": {"Cu 3d": 66, "O 2p": 22, "Pt 5d": 7, "the rest": 5}}, "ground_state": {"method": "r²SCAN+U", "program": "our DFT code", "energy_above_hull_meV_per_atom": 79, "magnetic_order": "antiferromagnetic"}, "notes_on_the_results": {"notes": ["The remaining notes are on the crystal's structure and ground state.", "The electrons with a U may settle in several states, and this is the lowest that a search found in this cell."]}, "run_times": {"this_property": ["Our DFT code, r²SCAN+U single point with density of states (13 atoms, 6×6×6 k-mesh, 11×11×11 k-mesh for the density of states, spin-polarised): 1.9 min on 16 vCPUs (AMD EPYC)."]}}